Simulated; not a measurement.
{"formula": "Rb3ThCl7", "space_group": "Cm", "property": "spin–orbit splittings at the band edges", "method": {"name": "r²SCAN with spin–orbit coupling", "program": "dft", "known_error": "In our tests on 11 semiconductors with no atom heavier than tellurium, r²SCAN's split-off energies were typically 5% under the measured ones (in Carrier and Wei, arXiv:cond-mat/0403409), while its gaps are usually too narrow, and its spin splittings have had only one test against measurement (Sakano et al., arXiv:1205.3005)."}, "notes": ["The bands, and so the gap, were made self-consistent with spin–orbit coupling, with no atom moved.", "Coordinates of k are in the reciprocal axes of the conventional cell.", "The remaining notes are on the crystal's structure and ground state.", "The gap of a halide in r²SCAN+rVV10 is typically 25 to 35% too narrow, by our tests.", "With spin–orbit coupling a gap in r²SCAN+rVV10 is usually too narrow, so it needn't be nearer the real one than the gap without."], "values": {"r²SCAN_gap_without_the_coupling_eV": 4.46, "r²SCAN_gap_with_the_coupling_eV": 4.34, "valence_top_at": "zone-boundary point k = (0, 0, 0.5)", "conduction_bottom_at": "near k = (0.17, 0, 0.08)", "valence_spin_splitting_meV": 0, "valence_spin_splitting_coefficient_α_eV_Å": "under 0.05", "conduction_spin_splitting_meV": 14, "conduction_spin_splitting_coefficient_α_eV_Å": 0.05}, "structure": {"cell": {"a": 11.016, "b": 10.025, "c": 8.445, "beta": 126.85}, "sites": [["Rb", "2a", 0, 0, 0], ["Rb", "4b", 0.0104, 0.2783, 0.5966], ["Th", "2a", 0.5585, 0, 0.1489], ["Cl", "2a", 0.3655, 0, 0.2493], ["Cl", "2a", 0.7038, 0, 0.9782], ["Cl", "2a", 0.8523, 0, 0.5187], ["Cl", "4b", 0.1225, 0.2461, 0.3108], ["Cl", "4b", 0.364, 0.1715, 0.8404]], "relaxed_in": "r²SCAN+rVV10", "starting_structure": "a calculated one from the Alexandria database"}, "ground_state": {"method": "r²SCAN+rVV10", "program": "dft", "energy_above_hull_meV_per_atom": 50, "magnetic_order": "none"}, "notes_on_the_results": {"notes": ["Without the coupling, neither edge is a threefold level that lies clear of the other bands, so no split-off energy is given.", "Spins at the valence edge: the band's two branches lie within 1 meV of each other. Near the zone-boundary point k = (0, 0, 0.5) they have no splitting that is linear in k, or one with a coefficient under 0.05 eV Å. The fit gives about 0.022, which is too small to be resolved here.", "Spins at the conduction edge: the band's two branches lie 14 meV apart. The edge lies 0.176 Å⁻¹ from Γ, where time reversal makes them meet, and 5.5 meV lower than the band there. Near Γ they part by 2αk, with a linear coefficient α of 0.05 eV Å roughly along [1 0 1], under 0.05 along [0 1 0], and next to nothing at right angles to both. The spins mix Rashba's pattern with Dresselhaus's. Their component along any one axis makes up at most 66% of their squared length, with each direction of k weighted by its splitting squared. Rashba's pattern makes up 56% of the spins' squared length, with the same weights."]}, "run_times": {"this_property": ["r²SCAN single point, 2 runs (11 atoms): 13 s (3×3×3 k-mesh) and 27 s (100 k-points) on 4 vCPUs (Intel Xeon).", "r²SCAN single point with band energies, 2 runs (11 atoms, 3×3×3 k-mesh): 9 s (bands at 81 k-points) and 10 s (bands at 54 k-points) on 16 vCPUs.", "r²SCAN+SOC single point with band energies (11 atoms, 3×3×3 k-mesh, with a search for the band edges over many further k-points): 25 s on 16 vCPUs (AMD EPYC).", "Together these used 14 vCPU-minutes."]}}